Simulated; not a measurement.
{"conductor": "Pt (fcc)", "space_group": "Fm-3m (225)", "shape": "a free-standing wire along [110]", "atoms_in_the_bare_cut's_repeat": "Pt3", "nominal_diameter_nm_at_PBEsol's_lattice": 0.46, "series": ["The wires of Pt (fcc) along [110]"], "about": "The ballistic conductance counts the channels that are open along the current, with the atoms at rest. It's the most that this perfect periodic structure could pass, with ideal contacts, and isn't a resistivity: a real line conducts far less once it's longer than a mean free path, and roughness can scatter its surface's states most.", "method": "Plane-wave PAW DFT in VASP, in PBEsol, r²SCAN and RPBE, at 450 eV, with the datasets Pt, about 11 Å of vacuum and no dipole correction. The structure is PBEsol's, and in r²SCAN and RPBE it's scaled evenly to that method's own bulk volume, without being relaxed again. The self-consistent run, which gives the work function, has a Gaussian smearing of 0.06 eV, and k-points that span 60 Å or more. In its fixed potential we took the bands and their slopes at 89 k-points in PBEsol, on a mesh that is 4 times as fine near the Fermi level. Our own script then continued each level linearly across its cell of that mesh, found the chemical potential at 300 K, and averaged the number of open channels over the electrons' energies. The bulk's values are calculated likewise, along the same direction. The nominal diameter and cross-section are those of a cylinder that holds the conductor's atoms at the bulk's mean volume for an atom. The excess energy is at 0 K, over as much of the bulk crystal as its atoms make. 1 fΩ m² is 10⁻¹⁵ Ω m², and one quantum is 77.5 µS.", "structure_found_by": "Of the round cuts of about this diameter through the crystal, we took the one that breaks the fewest bonds for its girth, by a count of bonds and not by DFT. It keeps PBEsol's bulk lattice along its axis, in the shortest repeat. PBEsol relaxed all its atoms, both as cut and from a shaken start with no symmetry. The shaken one ended no lower, to within 4 meV, so PBEsol then relaxed the other. Longer repeats and other packings weren't searched, so it needn't be the lowest form, and a real wire might reconstruct or break up. PBEsol's relaxation has 0.1 eV of smearing, and k-points that span 40 Å or more. With those it also tried a start with parallel moments and one with mixed signs. The cell is 0.010 eV lower with moments, so it was relaxed again with them, and the other methods start from those. Each method's final run also started from larger moments, whose state is taken, with no further relaxation, if it's over 3 meV lower. PBEsol was also searched again with its final run's settings, from parallel and mixed moments, and the lowest settled state is taken if it's over 3 meV lower, in that method alone and with no further relaxation. Another magnetic order may be lower still.", "tests": "Our sums gave free electrons' exact conductance within 1% in one, two and three dimensions, but they can miscount at a node or a small gap, usually upwards, unless the mesh there is very fine. Several metals' bulk conductances are within about 1% of those that a second code, our DFT code, gave by another method, and CoSi's and CuAl2's within 3%. A finer mesh moved most tested bulks' by at most about 1%. In six wires, of Cu, Ru, Mo, NiAl, CoSi and NbAs, a cutoff of 600 eV, 5 Å more vacuum or denser k-points in the self-consistent run moved r²SCAN's conductance by at most 1.3%, its excess energy by 0.2% and its work function by 0.09 eV (2%). Two other settings matter more. ", "lab_check": "The conductance hasn't been checked against measurements. The work functions missed our check, on 24 clean faces of ten elements, in films of 1.5 nm or more, against Derry, Kern and Worth's recommended values (as arXiv:1902.07811 quotes them). On average r²SCAN's were 0.28 eV (5.9%) off, PBEsol's 0.20 eV (4.2%) and RPBE's 0.41 eV (8.7%), mostly too low, where our mark was 5%. Their changes between faces were 38 to 43% off, against a mark of 35%, though about 89% had the right sign.", "doubts": ["Some of these results are doubtful; see the notes after them."], "results": {"PBEsol": {"ballistic_conductance_along": {"[110]": {"in_quanta_of_2e2_over_h": 5.43, "per_area_of_the_cross_section_per_fOhm_m2": 2.58, "the_bulk's_per_fOhm_m2": 2.14, "over_the_bulk's": 1.21, "quanta_with_the_chemical_potential_shifted_by_eV": {"-0.2": 5.06, "-0.1": 5.58, "+0.1": 5.34, "+0.2": 5.21}, "percent_in_the_up_spin": 50, "conductivity_over_the_bulk's_if_all_states_had_one_lifetime": 1.13}}, "density_of_states_at_the_chemical_potential_per_eV_and_atom_of_the_conductor": 2.2, "the_bulk's_density_of_states": 2.0, "work_function_eV": 5.36, "excess_energy_eV_per_atom": 2.077, "excess_energy_per_nominal_surface_J_m2": 2.52, "moments_in_the_atoms'_spheres_muB": {"least": 0.16, "most": 0.29, "sum": 0.74}}, "r²SCAN": {"lengths_scaled_by": 1.0068, "ballistic_conductance_along": {"[110]": {"in_quanta_of_2e2_over_h": 4.16, "per_area_of_the_cross_section_per_fOhm_m2": 1.96, "the_bulk's_per_fOhm_m2": 2.03, "over_the_bulk's": 0.962, "quanta_with_the_chemical_potential_shifted_by_eV": {"-0.2": 4.3, "-0.1": 4.2, "+0.1": 4.08, "+0.2": 4.29}, "percent_in_the_up_spin": 40, "conductivity_over_the_bulk's_if_all_states_had_one_lifetime": 1.06}}, "density_of_states_at_the_chemical_potential_per_eV_and_atom_of_the_conductor": 1.42, "the_bulk's_density_of_states": 1.97, "work_function_eV": 5.24, "excess_energy_eV_per_atom": 1.902, "excess_energy_per_nominal_surface_J_m2": 2.28, "moments_in_the_atoms'_spheres_muB": {"least": 0.56, "most": 0.75, "sum": 2.06}}, "RPBE": {"lengths_scaled_by": 1.0189, "ballistic_conductance_along": {"[110]": {"in_quanta_of_2e2_over_h": 4.56, "per_area_of_the_cross_section_per_fOhm_m2": 2.09, "the_bulk's_per_fOhm_m2": 2.01, "over_the_bulk's": 1.04, "quanta_with_the_chemical_potential_shifted_by_eV": {"-0.2": 4.59, "-0.1": 5.5, "+0.1": 5.11, "+0.2": 4.32}, "percent_in_the_up_spin": 55, "conductivity_over_the_bulk's_if_all_states_had_one_lifetime": 1.05}}, "density_of_states_at_the_chemical_potential_per_eV_and_atom_of_the_conductor": 2.02, "the_bulk's_density_of_states": 2.21, "work_function_eV": 5.08, "excess_energy_eV_per_atom": 1.516, "excess_energy_per_nominal_surface_J_m2": 1.77, "moments_in_the_atoms'_spheres_muB": {"least": 0.18, "most": 0.33, "sum": 0.84}}, "PBEsol+SOC": {"no_result": "It's magnetic in PBEsol, and we added spin–orbit coupling only where there are no moments."}}, "agreement_on_the_conductance_per_area": {"[110]": {"range_across_methods_as_percent_of_their_mean": 28, "it_is": "above the bulk's in some methods, and below it in others"}}, "inside_the_wire": {"about": "In PBEsol. The shares of the conductance along [110] weigh each state by its projections on the atoms' spheres, which favour d orbitals.", "a_bond_joins_atoms_of_the_ideal_cut_within_A": 3.32, "percent_of_the_bulk's_bonds_lost": 56, "mean_change_in_a_bond's_length_percent": -3.4, "widest_distance_across_between_nuclei_A": 2.5, "percent_of_atoms_that_lost_a_bond": 100, "percent_of_the_conductance_on_those": 100}, "structure_in_PBEsol": {"repeat_A": [[2.7698, 0.0, 0.0]], "currents'_directions": {"[110]": [1.0, 0.0, 0.0]}, "atoms_A": [["Pt", 0.0, 2.513, 5.39], ["Pt", 1.385, 4.761, 5.431], ["Pt", 1.385, 3.301, 7.495]], "their_moments_muB": [0.17, 0.28, 0.28]}, "notes_on_the_results": {"doubts": ["The methods differ by over half on the largest moment, which is part of their spread.", "Its moments gain only 10 meV, on few k-points, and weren't checked on denser ones, which removed some such gains in other wires."]}, "run_times": ["PBEsol relaxation of a bulk crystal, in VASP, 2 runs (1 atoms): 8 to 11 s each on 16 vCPUs (AMD EPYC).", "PBEsol bands of a bulk crystal, in VASP (1 atoms): 111 s on 16 vCPUs (AMD EPYC).", "r²SCAN relaxation of a bulk crystal, in VASP, 2 runs (1 atoms): 14 to 28 s each on 16 vCPUs (AMD EPYC).", "r²SCAN bands of a bulk crystal, in VASP (1 atoms): 319 s on 16 vCPUs (AMD EPYC).", "RPBE relaxation of a bulk crystal, in VASP, 2 runs (1 atoms): 6 to 22 s each on 16 vCPUs (AMD EPYC).", "RPBE bands of a bulk crystal, in VASP (1 atoms): 39 s on 16 vCPUs (AMD EPYC).", "PBEsol bands with spin–orbit coupling of a bulk crystal, in VASP (1 atoms): 564 s on 16 vCPUs (AMD EPYC).", "PBEsol relaxation of a wire, in VASP, 4 runs (3 atoms): 20 to 30 s each on 16 vCPUs (AMD EPYC, Intel Xeon).", "PBEsol single point of a wire, in VASP, 5 runs (3 atoms): 26 to 47 s each on 16 vCPUs (AMD EPYC, Intel Xeon).", "PBEsol bands of a wire, in VASP (3 atoms): 164 s on 16 vCPUs (AMD EPYC).", "PBEsol single point of a bulk crystal, in VASP (1 atoms): 15 s on 16 vCPUs (Intel Xeon).", "r²SCAN bands of a wire, in VASP, 2 runs (3 atoms): 434 to 1,460 s each on 16 vCPUs (AMD EPYC, Intel Xeon).", "r²SCAN single point of a wire, in VASP (3 atoms): 164 s on 16 vCPUs (AMD EPYC).", "r²SCAN single point of a bulk crystal, in VASP (1 atoms): 51 s on 16 vCPUs (AMD EPYC).", "RPBE bands of a wire, in VASP (3 atoms): 156 s on 16 vCPUs (AMD EPYC).", "RPBE single point of a wire, in VASP (3 atoms): 22 s on 16 vCPUs (Intel Xeon).", "RPBE single point of a bulk crystal, in VASP (1 atoms): 38 s on 16 vCPUs (AMD EPYC)."]}